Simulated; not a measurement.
{"formula": "CaNi4Sn2", "space_group": "I4/mcm", "property": "dilute substitutional solute", "of": {"solute": "Pd"}, "method": {"name": "r²SCAN supercell, relaxed in a fixed cell and corrected for its strain", "program": "dft", "known_error": "In pure non-magnetic metals, plain r²SCAN missed 22 measured heats of solution by 0.13 eV on average and up to 0.5, 32 changes of volume by 0.6 Å³ and up to 3.8, with transition metals' the worst, and 18 bindings with a vacancy by 0.07 eV and up to 0.2, and all three heats at saturation were 0.3 to 0.7 eV too high; no compound was checked."}, "notes": ["One atom of Pd took the place of one of Ni or Sn or Ca in a supercell of 56 atoms that repeats every 10.8 Å, and the atoms were relaxed in the fixed cell. Each of three unlike sites was calculated.", "The values leave out spin–orbit coupling."], "caution": "Some of these results are doubtful; see the notes after them.", "structure": {"cell": {"a": 7.652, "c": 7.774}, "sites": [["Ca", "4a", 0, 0, 0.25], ["Ni", "16l", 0.1388, 0.6388, 0.1645], ["Sn", "8h", 0.341, 0.841, 0]], "relaxed_in": "r²SCAN", "starting_structure": "a calculated one from the Materials Project"}, "values": {"replaces": "Ni", "heat_of_solution_from_its_element_eV": -0.51, "chemical_potential_of_the_replaced_atom_for_that_heat_from_its_element_eV": -0.07, "heat_of_solution_at_saturation_eV": 0.42, "change_of_volume_Å3_per_solute_atom": 6.3}, "ground_state": {"method": "r²SCAN", "program": "dft", "energy_above_hull_meV_per_atom": 0, "magnetic_order": "none"}, "notes_on_the_results": {"notes": ["Its heat of solution on Ni is −0.51 eV, counted from fcc Pd (space group Fm-3m, ferromagnetic in r²SCAN, unlike the real metal; the moments lower that metal by about 10 meV per Pd atom), so dissolving it gives off heat. That is for the growth of the host that favours the solute most, with a chemical potential, counted from the element at 0 K, of −0.07 eV for Ni, in equilibrium with solid Ni₃Sn₂ from the Materials Project and solid CaSn from the Materials Project. The heat would be 0.18 eV on Sn and 0.82 eV on Ca, in the growth that favours each. So those differences needn't be site preferences. The Pd prefers the site of Ni to that of Sn by 0.97 eV where the host is grown poorest in Ni, the site of Ni to that of Sn by 0.62 eV where it is poorest in Sn, and the site of Ni to that of Sn by 0.80 eV where it is poorest in Ca. At saturation the heat on Ni is 0.42 eV, with chemical potentials, counted from the elements at 0 K, of −0.85 eV for Pd and 0.00 eV for Ni, in equilibrium with elemental Ni, solid Ni₃Sn₂ from the Materials Project and solid CaPdSn from the Materials Project. The higher the heat at saturation, the less dissolves.", "With the Pd on Ni, relaxing moves the nearest atoms: 5 Ni by between 0.08 Å inwards and 0.12 Å outwards; 4 Sn by 0.08 Å outwards on average. The Pd ends 0.03 Å off the site, and as nearest neighbours has 5 Ni at 2.60 to 2.89 Å, 4 Sn at 2.60 to 2.71 Å and 2 Ca at 3.07 Å. By the cell's stress and the host's bulk modulus, each atom of Pd would swell the crystal by 6.3 Å³, or 39% of a mean atom's volume. For the fixed cell's strain, 0.01 eV has been taken off its energy there. The Pd has next to no moment.", "On Sn the Pd would change the volume by −6.5 Å³, and has 8 Ni at 2.49 to 2.60 Å. On Ca it would change the volume by −9.0 Å³, ends 0.58 Å off the site, and has 8 Ni at 2.98 to 3.05 Å, 4 Sn at 3.08 to 3.11 Å and 1 Ca at 3.24 Å.", "No site between the atoms was calculated. Each cell was relaxed again after the Pd had been pushed 0.3 Å off its place, so that no symmetry could hold it. That lowered the cell's energy by 0.14 eV for the lone Pd on Ca, and the results above are for that form. A lower form may still have been missed. Zero-point motion and the entropy of vibrations are left out."]}, "run_times": {"this_property": ["Choice of a supercell: 2 s on 16 vCPUs (AMD EPYC).", "r²SCAN single point, 14 runs: from 43 s (56 atoms, 16 k-points, spin-polarised) to 7.0 min (56 atoms, 200 k-points) on 16 vCPUs, summing to 38 min.", "r²SCAN relaxation in a fixed cell, 10 runs (56 atoms, 16 k-points): from 33 s (4 steps) to 1.7 min (7 steps) on 16 vCPUs (AMD EPYC), summing to 10 min.", "Together these used 13 vCPU-hours.", "Its runs, timed or not, include those on the perfect crystal, but not any shared ones behind its elements' energies and its competing phases."]}}